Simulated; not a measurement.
{"formula": "Ba3MnU2S9", "space_group": "P-3m1", "property": "magnetic ground state among collinear orders", "method": {"name": "r²SCAN+rVV10", "program": "dft", "known_error": "On compounds of Ce, Yb and the actinides in our tests, it told rightly whether a magnet has a net moment or is an antiferromagnet in 29 of 41, and gave moments to 30 of 43 that have no magnetic order. Its competing phases and elements may have used any of our builds. Put on one zero, their energies agreed within 0.13 meV per atom in nine of ten, but about one magnetic run in fifty ended in another state."}, "notes": ["The moments are spins alone, and a site's is that within a sphere whose radius is about 0.4 of its atom's shortest bond.", "The values with spin–orbit coupling rest on a further run, with no atom moved and the spins started along c. All the others leave it out. A small change in an actinide's spin doesn't show that the coupling matters little.", "A partly filled 5f shell has several states in r²SCAN, and a calculation can end in one that is up to 0.1 eV per atom above the lowest, with another gap and another ranking of the magnetic orders.", "The moments on uranium are the spins alone, without the orbital moment, which opposes the spin and is usually as large or larger. The real moments on uranium, and their order, may be quite different, or they may vanish.", "r²SCAN puts the filled 5f levels of uranium too high and the empty ones too low, so the real gap may be much wider than r²SCAN's."], "caution": "Some of these results are doubtful; see the notes after them.", "values": {"magnetic_order": "antiferromagnetic", "kind_of_order_is_decided_in_this_method": true, "net_moment_μB_per_formula_unit": 0.0, "site_moments_μB": {"Mn": [4.03, -4.03], "U": [1.33, -1.33]}, "with_spin_orbit": {"sizes_of_spin_moments_μB": {"Mn": 4.03, "U": 1.22}}, "without_it_on_the_same_k_points": {"sizes_of_spin_moments_μB": {"Mn": 4.03, "U": 1.33}}, "list_of_orders": [{"order": "the ground state's order (spins opposed in none of the Mn–U pairs at 4.99 Å and all of the U–U pairs at 5.22 Å)", "energy_meV_per_magnetic_atom": -11.3}, {"order": "parallel spins", "energy_meV_per_magnetic_atom": 0}, {"order": "spins opposed in 1/3 of the Mn–U pairs at 4.99 Å and 2/3 of the U–U pairs at 5.22 Å", "energy_meV_per_magnetic_atom": 20}, {"order": "spins opposed in all of the Mn–U pairs at 4.99 Å and all of the U–U pairs at 5.22 Å (1.0 μB on U)", "energy_meV_per_magnetic_atom": 97}, {"order": "Mn opposed to U (spins opposed in all of the Mn–U pairs at 4.99 Å and none of the U–U pairs at 5.22 Å) (0.9 μB on U)", "energy_meV_per_magnetic_atom": 108}]}, "structure": {"cell": {"a": 7.142, "c": 8.816}, "sites": [["Ba", "1a", 0, 0, 0], ["Ba", "2d", "1/3", "2/3", 0.3438], ["Mn", "1b", 0, 0, 0.5], ["U", "2d", "1/3", "2/3", 0.8188], ["S", "3e", 0.5, 0, 0], ["S", "6i", 0.1621, 0.8379, 0.6618]], "relaxed_in": "r²SCAN+rVV10", "starting_structure": "a calculated one from the Alexandria database"}, "ground_state": {"method": "r²SCAN+rVV10", "program": "dft", "energy_above_hull_meV_per_atom": 0}, "notes_on_the_results": {"notes": ["By their coarse meshes of k-points, the list's energies can be several meV off.", "Spins are parallel out to 4.99 Å, and opposed in all of the U–U pairs at 5.22 Å and in none at 6.97 Å. The spins form (001) layers 2.8 to 3.2 Å apart, three up and three down. The pairs that S bridges at over 140° are Mn–S–U at 4.99 Å (178°), all parallel; and U–S–U at 5.22 Å (180°), all opposed.", "This is the lowest state found from eight collinear starts. The list's distances and energies, per Mn or U atom, are from rougher runs with fewer k-points, on the structure relaxed from parallel spins. With the full k-points, and relaxed only where that promised a gain, this state lies 11.3 meV per Mn or U atom below parallel spins. Relaxing this order promised next to no gain, so its structure is the one to which the parallel start relaxed. The list leaves out further states, from +25 up."]}}